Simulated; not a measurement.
{"formula": "Ba3CaLa2Cu6O14", "space_group": "Cmm2", "property": "band gap", "method": {"name": "HSE06, without phonons or spin–orbit coupling", "program": "dft", "known_error": "In our tests HSE06 left no gap in two magnets that are measured to have one of about 1 eV or more."}, "notes": ["The calculation keeps the crystal's symmetry, so it could miss a gap that needs orbitals or charges to order, or atoms to pair.", "The remaining notes are on the crystal's structure and ground state.", "Without a U, r²SCAN can turn an insulating oxide or halide with moments into a metal.", "r²SCAN can give a metal moments that are too large, or that the real one lacks, and can choose the wrong order."], "caution": "Some of these results are doubtful; see the notes after them.", "structure": {"cell": {"a": 7.649, "b": 7.748, "c": 11.64}, "sites": [["Ba", "2a", 0, 0, 0], ["Ba", "2a", 0, 0, 0.3644], ["Ba", "2b", 0, 0.5, 0.0016], ["Ca", "2b", 0, 0.5, 0.6859], ["La", "2a", 0, 0, 0.6807], ["La", "2b", 0, 0.5, 0.3778], ["Cu", "4c", 0.25, 0.25, 0.1885], ["Cu", "4c", 0.25, 0.25, 0.5333], ["Cu", "4c", 0.25, 0.25, 0.8322], ["O", "4c", 0.25, 0.25, 0.0313], ["O", "4c", 0.25, 0.25, 0.3469], ["O", "4d", 0.2499, 0, 0.8145], ["O", "4d", 0.257, 0, 0.544], ["O", "4d", 0.2825, 0, 0.201], ["O", "4e", 0, 0.2498, 0.8131], ["O", "4e", 0, 0.2578, 0.5407]], "relaxed_in": "r²SCAN", "starting_structure": "a calculated one from the Materials Project"}, "values": {"band_gap_eV": 0.0, "sizes_of_the_largest_moments_within_atomic_spheres_μB": {"Cu": 0.65}}, "ground_state": {"method": "r²SCAN", "program": "dft", "energy_above_hull_meV_per_atom": 21, "band_gap_eV": 0.0, "magnetic_order": "antiferromagnetic"}, "notes_on_the_results": {"notes": ["HSE06's run for the gap ends with other moments than the ground state's: the net moment per formula unit goes from 0.00 to 0.47 μB and the moment on one Cu goes from 0.01 to 0.32 μB."]}, "run_times": {"this_property": ["HSE06 single point with band energies (26 atoms, 75 k-points, bands at 6 k-points, spin-polarised): 5.8 min on 32 vCPUs (Intel Xeon).", "PBEsol+U single point (26 atoms, 8 k-points, spin-polarised): 26 s on 4 vCPUs (AMD EPYC).", "HSE06 single point (26 atoms, 75 k-points, spin-polarised): 8.3 min on 16 vCPUs (AMD EPYC).", "Together these used 5.4 vCPU-hours."]}}